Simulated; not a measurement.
{"formula": "Ca2IrPd3Sn4", "space_group": "P-4m2", "property": "Bader charges", "method": {"name": "r²SCAN, with Bader's analysis of the density", "program": "our DFT code", "known_error": "In our tests on over 100 crystals, our DFT code's and VASP's mean charges of an element differed by 0.01 e in the median, and by about 0.3 e at most, in perchlorates, where our DFT code's match a calculation with all the electrons."}, "notes": ["Sites are numbered by element in the order of the structure's list, and are given only where an element's atoms differ by 0.05 e or more.", "A Bader charge is not an oxidation state: in a salt it's usually smaller, and in an alloy it also counts how the atoms share the space.", "Our own script averages the atoms' charges, and gives any maximum of the density on a bond between two like atoms of a non-metal or metalloid to those atoms.", "Electrons between the atoms, as in an electride, count as an atom's unless the density has a maximum there.", "The values leave out spin–orbit coupling."], "structure": {"cell": {"a": 4.392, "c": 11.335}, "sites": [["Ca", "2g", 0, 0.5, 0.2456], ["Ir", "1a", 0, 0, 0], ["Pd", "1b", 0.5, 0.5, 0], ["Pd", "2g", 0, 0.5, 0.6406], ["Sn", "1c", 0.5, 0.5, 0.5], ["Sn", "1d", 0, 0, 0.5], ["Sn", "2g", 0, 0.5, 0.8707]], "relaxed_in": "r²SCAN", "starting_structure": "a calculated one from the Alexandria database"}, "values": {"mean_charges_e": {"Ca": 1.45, "Ir": -1.1, "Pd": -0.91, "Sn": 0.23}, "charges_of_unlike_sites_e": {"Pd1": -0.6, "Pd2": -1.06, "Sn1": 0.2, "Sn2": 0.19, "Sn3": 0.26}, "mean_basin_volumes_Å3": {"Ca": 14.8, "Ir": 25.9, "Pd": 23.8, "Sn": 22.9}}, "ground_state": {"method": "r²SCAN", "program": "our DFT code", "energy_above_hull_meV_per_atom": 36, "magnetic_order": "none"}, "run_times": {"this_property": ["Our DFT code, r²SCAN single point with Bader charges (10 atoms, 384 k-points): 41 s on 4 vCPUs (AMD EPYC)."]}}